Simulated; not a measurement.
{"formula": "Ni3Pd", "space_group": "I4/mmm", "property": "orbital make-up of the electronic states", "method": {"name": "r²SCAN, with Löwdin's projections of the states", "program": "our DFT code", "known_error": "In our tests on 61 crystals, our DFT code and VASP agreed within 0.05 eV on a centre and 1 point on a share nine times in ten, but another choice of orbitals often changes a share by 10 to 60% of itself, and typically moves a centre by 0.1 eV, or by 0.3 for an early metal's d and 0.7 for a metal's p."}, "notes": ["Our DFT code projects the states on free atoms' orbitals, made orthogonal by Löwdin's method, and our own script averages over energy, so counts and shares are approximate.", "A shell's centre is the mean energy of the middle 80% of its filled states, over all its element's atoms, and its marks are the means around their 10% and 90% points. Its count includes its share of the bonds, so a formally empty shell has one too.", "Energies are from the Fermi level, and states are counted down to −12 eV. A shell may have gaps between its marks, so its centre is a mean and needn't be a level. Weight in a distant band can pull a mark far out, and the centre too.", "Densities of states are of both spins, and are converged to about 5%, except beside narrow peaks and in dips. Those at the Fermi level are averaged over about 0.1 eV, so beside a steep edge they take in its tail.", "The rest of the states lies in shells that aren't named, such as most elements' outer s, or in no orbital, as between the atoms. Most metals' empty p shells aren't projected on, so their neighbours' counts and shares take in part of that weight.", "The remaining notes are on the crystal's structure and ground state.", "r²SCAN can give a metal moments that are too large, or that the real one lacks, and can choose the wrong order."], "structure": {"cell": {"a": 3.61, "c": 7.205}, "sites": [["Ni", "2a", 0, 0, 0], ["Ni", "4d", 0, 0.5, 0.25], ["Pd", "2b", 0, 0, 0.5]], "relaxed_in": "r²SCAN", "starting_structure": "a calculated one from the Alexandria database"}, "values": {"filled_shells": {"Ni 3d": {"electrons_per_atom": 8.8, "centre_eV": -2.17, "lower_mark_eV": -4.3, "upper_mark_eV": -0.7}, "Pd 4d": {"electrons_per_atom": 9.3, "centre_eV": -3.78, "lower_mark_eV": -5.5, "upper_mark_eV": -1.2}}, "states_at_the_fermi_level_per_eV_per_atom": 1.25, "mean_states_per_eV_per_atom_in_ranges_from_the_fermi_level": {"−1.5 to 0 eV": 1.71, "−0.3 to 0 eV": 1.02, "0 to 0.3 eV": 1.52, "0 to 1.5 eV": 0.65}, "shares_at_the_fermi_level_percent": {"Ni 3d": 81, "Pd 4d": 12, "the rest": 7}, "states_at_the_fermi_level_per_eV_per_atom_of_its_element": {"Ni 3d": 1.35, "Pd 4d": 0.58}}, "ground_state": {"method": "r²SCAN", "program": "our DFT code", "energy_above_hull_meV_per_atom": 48, "magnetic_order": "ferromagnetic"}, "notes_on_the_results": {"notes": ["Within 1.5 eV of the Fermi level the density of states, per eV and atom and averaged over about 0.1 eV, is highest (3.01) at −1.10 eV. Within 1.5 eV of the Fermi level it is lowest (0.27) at the upper end of that range."]}, "run_times": {"this_property": ["Our DFT code, r²SCAN single point with density of states (4 atoms, 11×11×11 k-mesh, 20×20×20 k-mesh for the density of states, spin-polarised): 13 s on 16 vCPUs (AMD EPYC)."]}}